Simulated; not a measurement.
{"formula": "CdSnP2", "space_group": "I-42d", "property": "relaxed structure and ground state", "method": {"name": "r²SCAN", "program": "ABINIT 10.8.3", "in_general": "The crystal is relaxed with density functional theory in ABINIT, a plane-wave PAW code, using r²SCAN, a meta-GGA functional, with spin. DFT starts from a learned potential's guess (PET-MAD or PET-OMat) where that lies near the starting structure, and from the starting structure too where the guess goes far. A few collinear magnetic orders are tried wherever a moment survives, and the relaxation keeps the starting symmetry unless such an order lowers it. All this is at 0 K, for perfectly ordered crystals, without zero-point energy, spin–orbit coupling, a Hubbard U or long-range dispersion forces. ABINIT's PAW files are the JTH set, which was made with PBE."}, "structure": {"cell": {"a": 5.933, "c": 11.604}, "sites": [["Cd", "4a", 0, 0, 0], ["Sn", "4b", 0, 0, 0.5], ["P", "8d", 0.2577, 0.25, 0.125]], "relaxed_in": "r²SCAN", "starting_structure": "a calculated one from the Materials Project", "before_relaxation": {"space_group": "I-42d", "cell": {"a": 5.931, "c": 11.618}, "sites": [["Cd", "4a", 0, 0, 0], ["Sn", "4b", 0, 0, 0.5], ["P", "8d", 0.2582, 0.25, 0.125]]}}, "values": {"volume_Å3_per_atom": 25.53, "density_g_per_cm3": 4.77, "formation_energy_eV_per_atom": -0.182, "band_gap_eV": 0.75, "least_direct_gap_eV": 0.75, "magnetic_order": "none"}, "notes_on_the_results": {"notes": ["Relaxed CdSnP₂: space group I-42d, 8 atoms in the primitive cell, 25.53 Å³ per atom, 4.77 g/cm³", "Neighbours: Cd has 4 P at 2.58 Å [CdP₄ tetrahedron]. Sn has 4 P at 2.52 Å [SnP₄ tetrahedron]. P has 2 Sn at 2.52 Å and 2 Cd at 2.58 Å.", "Formation energy: −0.182 eV per atom, from hcp Cd (space group P6_3/mmc), grey Sn (space group Fd-3m) and black P (space group Cmce; measured enthalpies start from red P or else from white P, which lies higher).", "Magnetism: no moments survive from a start with parallel spins.", "Band gap (r²SCAN): 0.75 eV, direct, at Γ."]}, "run_times": {"this_calculation": ["ABINIT, r²SCAN single point, 3 runs (8 atoms): from 1.8 min (3×3×3 k-mesh, spin-polarised, light settings) to 2.2 min (128 k-points) on 16 vCPUs (AMD EPYC), summing to 6.0 min.", "The learned potential PET-OMat, finite-difference Hessian to precondition DFT's relaxation (8 atoms): 9 s on 4 vCPUs (AMD EPYC).", "ABINIT, r²SCAN relaxation (8 atoms, 75 k-points, 3 steps): 5.7 min on 16 vCPUs (AMD EPYC).", "ABINIT, r²SCAN single point with band energies (8 atoms, 5×5×5 k-mesh, bands at 73 k-points): 10 min on 16 vCPUs (AMD EPYC).", "Together these used 5.9 vCPU-hours."]}}